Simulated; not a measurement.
{"formula": "Ca6AuIn3", "space_group": "P2_1/m", "property": "relaxed structure and formation energy", "method": {"name": "r²SCAN", "program": "dft", "known_error": "On alloys and other crystals with few anions or none in our tests, it missed measured formation enthalpies by 0.05 eV per atom and volumes by 1.5% on average. Its competing phases and elements may have used any of our builds. Put on one zero, their energies agreed within 0.13 meV per atom in nine of ten, but about one magnetic run in fifty ended in another state."}, "notes": ["A learned potential took the relaxation's first steps, and DFT finished it. No distortion of lower symmetry was looked for, except any that an order of spins or orbitals brings, so the crystal may be unstable against one.", "The values with spin–orbit coupling rest on a further run, with no atom moved. All the others leave it out.", "The hull is built from a list of measured and predicted phases of these elements, in the same method. Most of those were relaxed by a learned potential and then loosely by DFT, which in a few left the potential's cell as it was.", "In our tests the cohesive energies of 22 transition metals missed by 0.4 eV per atom on average, and a compound carries its elements' errors in proportion.", "The states at the Fermi level are averaged over about 0.1 eV.", "A label such as Ca1 counts that element's sites, in the structure's order.", "The formation energy is relative to fcc Ca, fcc Au and tetragonal In.", "Our list of phases has no other structure of this formula, so none was compared."], "values": {"formation_energy_eV_per_atom": -0.544, "energy_above_hull_meV_per_atom": 38, "cohesive_energy_eV_per_atom": 2.86, "band_gap_eV": 0.0, "states_at_fermi_level_per_eV_per_atom": 0.35, "unenhanced_sommerfeld_coefficient_mJ_per_K2_per_mol_of_atoms": 0.83, "density_g_per_cm3": 4.45, "volume_Å3_per_atom": 29.16, "magnetic_order": "none", "formation_energy_with_spin_orbit_eV_per_atom": -0.55, "band_gap_with_spin_orbit_eV": 0.0, "states_at_fermi_level_with_spin_orbit_per_eV_per_atom": 0.37, "dimensions_of_bonding": 3, "is_polar": false, "nearest_neighbours_Å": {"Ca–Au": 2.98, "Ca–In": 3.15, "In–In": 3.23}, "neighbours": {"Ca1": "7 In at 3.15 to 3.59 Å and 5 Ca at 3.45 to 3.71 Å [anticuboctahedron]", "Ca2": "3 Au (2 at 3.20 and 1 at 3.26 Å), 4 In (1 at 3.25, 2 at 3.53 and 1 at 3.66 Å) and 7 Ca at 3.47 to 4.20 Å", "Ca3": "4 In (1 at 3.33, 2 at 3.34 and 1 at 3.68 Å) and 8 Ca (6 at 3.55 to 3.66 and 2 at 4.20 Å)", "Ca4": "1 Au at 2.98 Å, 3 In (1 at 3.31 and 2 at 3.37 Å) and 6 Ca at 3.52 to 3.62 Å", "Ca5": "3 Au (1 at 3.04 and 2 at 3.20 Å), 3 In (1 at 3.26 and 2 at 3.61 Å) and 7 Ca (6 at 3.47 to 3.71 and 1 at 4.20 Å)", "Ca6": "1 Au at 3.01 Å, 5 In at 3.22 to 3.70 Å and 6 Ca at 3.59 to 3.98 Å [distorted anticuboctahedron]", "Au": "8 Ca at 2.98 to 3.26 Å [cube]", "In1": "8 Ca at 3.15 to 3.61 Å and 3 In (1 at 3.23 and 2 at 3.36 Å)", "In2": "1 In at 3.23 Å and 9 Ca at 3.33 to 3.70 Å", "In3": "9 Ca at 3.22 to 3.68 Å and 2 In at 3.36 Å"}, "shortest_distances_of_other_pairs_Å": {"Au–Au": 3.85}, "lowest_mixture_of_other_formulas": [{"formula": "Ca5Au2In", "space_group": "I4/mcm", "share_of_atoms": 0.4, "formation_energy_eV_per_atom": -0.666, "structure_is_from": "Alexandria"}, {"formula": "Ca2In", "space_group": "Pnma", "share_of_atoms": 0.3, "formation_energy_eV_per_atom": -0.468, "structure_is_from": "the Materials Project"}, {"formula": "CaIn", "space_group": "I4/mmm", "share_of_atoms": 0.3, "formation_energy_eV_per_atom": -0.586, "structure_is_from": "the Materials Project"}], "energy_above_that_mixture_meV_per_atom": 38}, "structure": {"cell": {"a": 9.43, "b": 5.367, "c": 12.411, "beta": 111.77}, "sites": [["Ca", "2e", 0.0211, 0.25, 0.4198], ["Ca", "2e", 0.2653, 0.25, 0.0006], ["Ca", "2e", 0.3665, 0.25, 0.3596], ["Ca", "2e", 0.3797, 0.25, 0.649], ["Ca", "2e", 0.6523, 0.25, 0.1688], ["Ca", "2e", 0.8237, 0.25, 0.8429], ["Au", "2e", 0.5442, 0.25, 0.9056], ["In", "2e", 0.0762, 0.25, 0.7221], ["In", "2e", 0.7361, 0.25, 0.5265], ["In", "2e", 0.9794, 0.25, 0.1354]], "relaxed_in": "r²SCAN", "before_relaxation": {"source": "a calculated one from the Alexandria database", "space_group": "P2_1/m", "cell": {"a": 9.44, "b": 5.417, "c": 12.356, "beta": 110.95}, "sites": [["Ca", "2e", 0.022, 0.25, 0.4192], ["Ca", "2e", 0.264, 0.25, 0.0006], ["Ca", "2e", 0.3642, 0.25, 0.3525], ["Ca", "2e", 0.3842, 0.25, 0.644], ["Ca", "2e", 0.6532, 0.25, 0.1714], ["Ca", "2e", 0.8252, 0.25, 0.8406], ["Au", "2e", 0.542, 0.25, 0.903], ["In", "2e", 0.0833, 0.25, 0.7212], ["In", "2e", 0.7327, 0.25, 0.5282], ["In", "2e", 0.9801, 0.25, 0.1336]]}}, "notes_on_the_results": {"notes": ["No moments survive from a start with parallel spins."]}, "run_times": {"relaxation_and_ground_state": ["The learned potential PET-MAD, first guess at the structure, which DFT may not use (20 atoms): 12 s on 4 vCPUs (Intel Xeon).", "r²SCAN single point (20 atoms, 18 k-points, spin-polarised): 85 s on 4 vCPUs (Intel Xeon).", "r²SCAN single point, 3 runs (20 atoms): from 9 s (60 k-points, light settings) to 33 s (160 k-points) on 16 vCPUs (Intel Xeon), summing to 61 s.", "r²SCAN relaxation (20 atoms, 72 k-points, 5 steps): 42 s on 16 vCPUs (Intel Xeon).", "r²SCAN single point with band energies (20 atoms, 96 k-points, bands at 133 k-points): 38 s on 16 vCPUs (Intel Xeon).", "r²SCAN single point with density of states (20 atoms, 36 k-points, 288-point k-mesh for the density of states): 38 s on 16 vCPUs (Intel Xeon).", "r²SCAN+SOC single point with density of states (20 atoms, 36 k-points, 288-point k-mesh for the density of states): 2.0 min on 16 vCPUs (Intel Xeon).", "Together these used 86 vCPU-minutes."]}}